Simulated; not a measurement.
{"material": "amorphous SiO₂/largely crystalline HfO₂ with an oxide layer of 75% In and 25% Lu", "family": "dipole layers between amorphous silica and largely crystalline hafnia", "design": {"dopant": "In", "codopant": "Lu", "share": 25}, "added_cations_1e14_per_cm2": {"In": 5.44, "Lu": 1.81}, "method": "Learned potentials made this structure. NEP89 quenched the two films, and PET-MAD relaxed them, and then, with every mass set to 25 u, melted the middle of the stack at 5000 K, held it at 3200 K for 4.5 ps, cooled it to 1400 K in 9 ps and then to 100 K, and relaxed it. r²SCAN at 500 eV (PAW, Γ point, dipole correction) then relaxed it for up to 12 steps, towards 0.12 eV/Å. Atoms tagged 0 stayed where the potentials put them, and those tagged 2 moved as one body. The undoped stacks' and crystalline oxides' values were calculated beforehand in the DFT code, with the same PAW files. A threshold shift is the vacuum step of a blank, which is the same stack with a layer of HfO₂, less this stack's.", "check_against_measurements": "This method missed its check: for six elements, differences between mean shifts were 0.32 V off, where 0.25 was allowed and predicting no change gives 0.44. That supports a large change's direction, and not its size. The other quantities are unchecked. No measured shift was compared for In. No measured shift was compared for Lu.", "limits": "There is no silicon channel, gate metal or fixed charge, and the layer was put at the interface by hand. The potentials have no explicit long-range electrostatics. PET-MAD's energies favour large dipoles more than r²SCAN's do, so it probably exaggerates differences between layers. The slab's free faces can set its gap. The melt's height is fixed by an assumed volume for each oxide, which the added thickness mostly repeats.", "note": "This is one small glass. Its step scatters from glass to glass by 0.6 to 1.2 V, depending on the layer, so only the mean of many is a prediction. A state's shares are as the DFT code divides it among the atoms, and another division would give other shares.", "zero_of_the_shifts": "The blank only adds HfO₂ to HfO₂, which should shift nothing, yet its vacuum step lies 0.26 ± 0.05 V from that of the stack with no layer, for an unknown cause. So the zero of these shifts is unsure by about that much, and those from the blank were mostly more negative than the measured ones. This layer's mean shift is negative from the blank and positive from the stack with no layer, so the calculation doesn't show which way it moves a threshold.", "threshold_shift_of_all_cells_V": {"mean": -0.205, "standard_error": 0.072, "cells": 127, "mean_from_the_stack_with_no_layer": 0.057}, "r2SCAN": {"vacuum_step_hafnia_less_silica_eV": -1.411, "slab_gap_eV": 2.696, "highest_filled_state_shares": {"O": 0.84, "Si": 0.04, "Hf": 0.01, "In": 0.0, "Lu": 0.12}, "lowest_empty_state_shares": {"O": 0.56, "Si": 0.05, "Hf": 0.03, "In": 0.35, "Lu": 0.01}, "threshold_shift_V": -0.593, "largest_force_left_eV_per_angstrom": 0.081, "dopants": {"In": {"effective_coordination_number": 5.05, "oxygen_bond_angstrom": 2.157, "share_of_its_oxygens_on_Si": 0.67, "share_of_its_oxygens_on_Hf": 0.43}, "Lu": {"effective_coordination_number": 5.6, "oxygen_bond_angstrom": 2.176, "share_of_its_oxygens_on_Si": 0.33, "share_of_its_oxygens_on_Hf": 0.67}}, "Si_O_Si_bridges": 39, "oxygens_on_one_Si": 18, "O_O_bonds": 0}, "structure_from_the_learned_potentials": {"cell_angstrom": [10.5, 10.5, 30.0], "elements": "O O Si O Si Si Si O O O O Si O O O O O O O Si O Si O Si O Si Si O O Si O Si O O O O O Si O O Si O Si Si O O Si O O O O Si Si O O O Si O Si O O O O O O O O Si O Si Si O Hf O O Hf O Hf O O Hf O Hf O O O O O Hf Hf O O Hf O O O O Hf O O Hf O O O O O O O Hf Hf O O O O Hf O Hf O Hf Hf O O Hf Hf Hf O O Hf O O Hf O Hf O O O O Hf O Hf O O O O In O O O O O In Lu O O O In In O O In In O O Lu", "tags": "01110001101101101001010101101101101111000100010111111011000110001001110122111111122221211221121121211211112212212122222112221121222221112211212111111111111111111111", "positions_angstrom": [[1.367, 3.552, 9.385], [0.938, 4.977, 11.487], [6.929, 4.805, 9.902], [4.754, 2.287, 12.693], [2.68, 0.043, 7.59], [1.785, 3.06, 7.889], [7.221, 2.867, 6.274], [3.442, 9.12, 13.486], [6.395, 0.326, 11.653], [1.906, 1.447, 7.822], [7.612, 2.257, 12.767], [3.649, 7.9, 12.53], [5.672, 4.278, 8.977], [6.032, 4.659, 14.884], [4.988, 7.047, 12.895], [3.459, 10.0, 8.936], [2.76, 3.783, 14.196], [0.466, 3.497, 6.964], [2.461, 7.602, 8.916], [2.883, 6.984, 16.793], [6.526, 1.433, 5.873], [0.885, 6.379, 12.26], [8.234, 2.994, 7.626], [7.344, 9.716, 10.946], [9.153, 5.465, 6.896], [6.435, 6.898, 12.196], [10.242, 2.163, 15.766], [6.089, 9.77, 7.107], [0.597, 9.862, 12.527], [6.184, 1.441, 12.848], [8.081, 5.749, 9.214], [10.401, 9.156, 11.204], [10.086, 2.714, 11.311], [5.876, 3.805, 6.487], [3.261, 8.439, 16.366], [8.936, 9.812, 11.229], [6.33, 5.69, 11.128], [1.057, 3.406, 11.027], [10.291, 7.312, 8.209], [7.688, 7.738, 7.684], [4.943, 3.433, 7.797], [0.114, 1.173, 14.473], [8.811, 6.591, 8.017], [9.366, 3.856, 6.744], [3.839, 0.305, 6.442], [3.838, 8.456, 11.032], [5.399, 0.698, 6.839], [2.204, 2.609, 11.945], [1.169, 2.306, 16.554], [6.872, 8.253, 11.432], [2.391, 6.873, 12.458], [4.894, 4.943, 15.964], [8.599, 3.232, 11.852], [5.242, 8.067, 8.897], [7.7, 3.536, 10.534], [10.224, 6.701, 18.836], [3.756, 8.474, 9.468], [8.5, 3.417, 5.354], [6.584, 8.789, 8.274], [0.311, 8.928, 15.098], [4.377, 3.559, 16.637], [1.533, 9.385, 7.293], [3.312, 3.668, 7.587], [7.314, 9.8, 9.323], [6.11, 0.758, 14.32], [0.505, 9.265, 9.686], [5.182, 1.82, 8.029], [10.447, 10.136, 14.016], [8.885, 4.463, 12.82], [3.205, 2.483, 13.304], [1.046, 8.33, 8.472], [10.396, 7.541, 11.616], [8.483, 9.677, 23.111], [4.985, 0.613, 24.639], [6.693, 4.093, 19.049], [1.5, 0.236, 19.418], [2.923, 1.616, 18.69], [5.08, 5.353, 19.162], [8.914, 1.49, 16.433], [1.277, 6.45, 16.631], [10.198, 2.741, 20.519], [10.23, 5.545, 22.83], [1.478, 4.426, 23.115], [3.233, 0.289, 22.827], [3.231, 5.537, 22.821], [8.496, 9.319, 17.277], [10.233, 0.294, 22.819], [8.482, 9.442, 20.617], [1.436, 5.405, 19.287], [6.732, 7.013, 24.212], [1.48, 0.611, 24.64], [3.093, 6.733, 18.437], [4.939, 0.193, 18.973], [1.478, 3.054, 24.59], [4.91, 6.863, 20.502], [4.964, 4.136, 20.959], [4.977, 3.055, 24.594], [10.242, 8.02, 20.485], [3.23, 3.011, 22.633], [9.945, 3.759, 15.354], [6.726, 2.679, 20.472], [8.48, 5.865, 24.646], [8.534, 6.952, 20.85], [5.495, 5.899, 17.147], [1.492, 4.213, 20.972], [8.471, 1.615, 20.645], [10.231, 8.268, 22.633], [6.731, 8.266, 22.629], [6.722, 8.066, 20.481], [10.232, 7.015, 24.218], [4.982, 5.864, 24.635], [4.992, 9.395, 20.98], [10.233, 3.018, 22.632], [1.507, 1.665, 20.848], [3.233, 7.01, 24.208], [3.232, 8.263, 22.624], [10.233, 1.762, 24.213], [6.733, 0.294, 22.822], [6.733, 1.76, 24.217], [3.219, 2.857, 20.494], [1.554, 6.904, 20.637], [8.483, 0.612, 24.639], [1.482, 9.677, 23.111], [3.232, 1.76, 24.218], [8.537, 0.211, 18.982], [6.284, 9.166, 18.783], [8.481, 8.307, 24.585], [3.277, 8.114, 20.498], [4.981, 8.305, 24.583], [8.484, 3.053, 24.587], [4.981, 4.422, 23.114], [6.733, 5.541, 22.823], [8.482, 4.429, 23.117], [3.187, 9.53, 19.089], [3.222, 4.322, 19.058], [8.509, 4.078, 21.024], [1.484, 8.305, 24.584], [4.983, 9.676, 23.111], [4.89, 1.629, 20.465], [3.185, 2.041, 16.564], [1.484, 5.864, 24.641], [1.452, 9.428, 21.014], [6.727, 3.015, 22.636], [6.799, 1.224, 18.826], [7.663, 0.032, 15.548], [7.534, 6.679, 13.382], [3.477, 5.822, 15.723], [0.154, 9.237, 18.805], [6.292, 8.925, 15.588], [3.204, 1.351, 14.567], [9.154, 7.67, 14.126], [8.53, 5.372, 19.38], [10.348, 4.115, 19.016], [0.255, 6.233, 13.779], [6.91, 6.708, 18.936], [1.274, 4.909, 15.053], [6.867, 7.722, 17.093], [8.816, 9.768, 13.919], [8.639, 6.712, 15.979], [10.243, 8.019, 17.053], [8.041, 4.863, 14.614], [4.488, 0.561, 16.987], [10.27, 1.266, 18.986], [4.389, 9.822, 15.141]]}, "structure_after_r2SCAN": {"cell_angstrom": [10.5, 10.5, 30.0], "elements": "O O Si O Si Si Si O O O O Si O O O O O O O Si O Si O Si O Si Si O O Si O Si O O O O O Si O O Si O Si Si O O Si O O O O Si Si O O O Si O Si O O O O O O O O Si O Si Si O Hf O O Hf O Hf O O Hf O Hf O O O O O Hf Hf O O Hf O O O O Hf O O Hf O O O O O O O Hf Hf O O O O Hf O Hf O Hf Hf O O Hf Hf Hf O O Hf O O Hf O Hf O O O O Hf O Hf O O O O In O O O O O In Lu O O O In In O O In In O O Lu", "tags": "01110001101101101001010101101101101111000100010111111011000110001001110122111111122221211221121121211211112212212122222112221121222221112211212111111111111111111111", "positions_angstrom": [[1.367, 3.552, 9.385], [0.962, 4.988, 11.434], [6.934, 4.797, 9.89], [4.861, 2.367, 12.53], [2.68, 0.043, 7.59], [1.785, 3.06, 7.889], [7.221, 2.867, 6.274], [3.391, 9.112, 13.406], [6.474, 0.373, 11.622], [1.906, 1.447, 7.822], [7.726, 2.328, 12.711], [3.672, 7.869, 12.51], [5.672, 4.278, 8.977], [6.202, 4.672, 14.512], [5.029, 7.058, 12.896], [3.459, 10.0, 8.936], [2.953, 3.777, 14.157], [0.466, 3.497, 6.964], [2.461, 7.602, 8.916], [3.154, 7.042, 16.538], [6.526, 1.433, 5.873], [0.954, 6.339, 12.284], [8.234, 2.994, 7.626], [7.352, 9.708, 10.932], [9.153, 5.465, 6.896], [6.457, 6.906, 12.162], [10.368, 2.276, 15.645], [6.089, 9.77, 7.107], [0.676, 10.013, 12.393], [6.285, 1.544, 12.756], [8.081, 5.749, 9.214], [10.439, 9.182, 11.195], [10.137, 2.694, 11.268], [5.876, 3.805, 6.487], [3.258, 8.547, 16.134], [8.938, 9.719, 11.236], [6.345, 5.668, 11.128], [1.086, 3.419, 11.0], [10.291, 7.312, 8.209], [7.688, 7.738, 7.684], [4.943, 3.433, 7.797], [0.283, 1.243, 14.418], [8.811, 6.591, 8.017], [9.366, 3.856, 6.744], [3.839, 0.305, 6.442], [3.846, 8.438, 11.02], [5.399, 0.698, 6.839], [2.26, 2.654, 11.887], [1.356, 2.714, 16.238], [6.8, 8.269, 11.37], [2.471, 6.788, 12.426], [5.159, 5.044, 15.657], [8.66, 3.277, 11.737], [5.242, 8.067, 8.897], [7.714, 3.495, 10.437], [10.452, 6.923, 18.484], [3.756, 8.474, 9.468], [8.5, 3.417, 5.354], [6.584, 8.789, 8.274], [0.51, 8.959, 14.875], [4.667, 3.682, 16.392], [1.533, 9.385, 7.293], [3.312, 3.668, 7.587], [7.314, 9.8, 9.323], [6.199, 0.915, 14.243], [0.505, 9.265, 9.686], [5.182, 1.82, 8.029], [10.584, 10.23, 13.906], [8.939, 4.597, 12.565], [3.326, 2.518, 13.165], [1.046, 8.33, 8.472], [10.464, 7.587, 11.742], [8.766, 9.848, 22.734], [5.268, 0.784, 24.262], [6.982, 4.206, 18.685], [1.793, 0.41, 19.104], [3.113, 1.832, 18.319], [5.365, 5.518, 18.859], [9.146, 1.504, 16.411], [1.614, 6.31, 16.582], [10.521, 2.952, 20.151], [10.513, 5.716, 22.453], [1.761, 4.597, 22.738], [3.516, 0.46, 22.45], [3.514, 5.708, 22.444], [8.658, 9.414, 17.003], [10.516, 0.465, 22.442], [8.749, 9.614, 20.197], [1.721, 5.593, 18.879], [7.016, 7.184, 23.835], [1.764, 0.782, 24.263], [3.539, 6.896, 18.154], [5.229, 0.313, 18.628], [1.761, 3.224, 24.213], [5.197, 7.015, 20.231], [5.248, 4.294, 20.584], [5.261, 3.226, 24.216], [10.479, 8.218, 20.134], [3.513, 3.182, 22.256], [9.899, 3.786, 15.165], [7.013, 2.805, 20.09], [8.763, 6.036, 24.269], [8.814, 7.116, 20.513], [5.86, 5.959, 16.807], [1.759, 4.38, 20.587], [8.798, 1.791, 20.215], [10.514, 8.439, 22.256], [7.015, 8.437, 22.252], [6.993, 8.238, 20.127], [10.515, 7.186, 23.841], [5.265, 6.034, 24.258], [5.288, 9.58, 20.616], [10.516, 3.189, 22.255], [1.811, 1.822, 20.539], [3.516, 7.181, 23.831], [3.515, 8.434, 22.248], [10.516, 1.932, 23.836], [7.017, 0.465, 22.445], [7.016, 1.93, 23.84], [3.49, 3.03, 20.123], [1.827, 7.088, 20.215], [8.766, 0.783, 24.262], [1.765, 9.848, 22.734], [3.515, 1.931, 23.841], [8.939, 0.452, 18.559], [6.371, 9.186, 18.383], [8.764, 8.478, 24.208], [3.57, 8.256, 20.134], [5.264, 8.476, 24.206], [8.767, 3.224, 24.21], [5.264, 4.593, 22.738], [7.016, 5.712, 22.446], [8.765, 4.6, 22.74], [3.445, 9.708, 18.764], [3.486, 4.493, 18.694], [8.802, 4.233, 20.656], [1.767, 8.476, 24.207], [5.266, 9.847, 22.734], [5.155, 1.802, 20.071], [3.416, 2.232, 16.263], [1.767, 6.035, 24.264], [1.703, 9.583, 20.657], [7.01, 3.186, 22.259], [7.085, 1.289, 18.472], [7.732, 0.13, 15.418], [7.624, 6.768, 13.286], [3.802, 5.981, 15.441], [0.366, 9.496, 18.44], [6.406, 8.986, 15.299], [3.307, 1.338, 14.351], [9.285, 7.76, 13.907], [8.798, 5.528, 19.017], [10.634, 4.319, 18.63], [0.355, 6.157, 13.797], [7.14, 6.82, 18.654], [1.376, 4.792, 15.055], [7.074, 7.797, 16.783], [8.96, 9.886, 13.856], [8.852, 6.816, 15.782], [10.443, 8.159, 16.773], [8.211, 4.944, 14.419], [4.692, 0.722, 16.682], [10.65, 1.53, 18.609], [4.486, 9.878, 14.95]]}, "run_times": ["melt and quench of 2 cells with the learned potential PET-MAD, 64 runs (164 atoms): 2,206 to 5,253 s each on 4 vCPUs (AMD EPYC, Intel Xeon).", "r²SCAN relaxation, 128 runs (164 atoms): 121 to 874 s each on 16 vCPUs (AMD EPYC, Intel Xeon).", "HSE06 single point, 4 runs (164 atoms): 380 to 559 s each on 16 vCPUs (AMD EPYC)."]}